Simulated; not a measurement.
{"formula": "InS", "space_group": "C2/m", "property": "effective masses", "method": {"name": "r²SCAN+rVV10 without spin–orbit coupling or phonons, as the bare bands' conductivity masses, averaged over each edge's carriers at 300 K", "program": "The DFT code and BoltzTraP2 26.3.1", "known_error": "In our tests against HSE06 with spin–orbit coupling, r²SCAN's mean masses were 8% off for the electrons of 12 semiconductors and 13% off for the holes of nine, which were mostly too light."}, "notes": ["The layers lie in the ab plane.", "A carrier's mass is the harmonic mean over directions.", "The distance to the next band is the least at one k-point, among the states within 0.1 eV of the edge.", "Coordinates of k are in the reciprocal axes of the conventional cell.", "The remaining notes are on the crystal's structure and ground state.", "The gap in r²SCAN+rVV10 is typically 20 to 30% too narrow, by our tests."], "structure": {"cell": {"a": 11.594, "b": 3.958, "c": 4.374, "beta": 110.69}, "sites": [["In", "4i", 0.1166, 0, 0.4802], ["S", "4i", 0.3429, 0, 0.8474]], "relaxed_in": "r²SCAN+rVV10", "starting_structure": "a calculated one from the Alexandria database"}, "values": {"electron_mass_mₑ": 0.32, "electron_masses_by_direction_mₑ": {"at 2° from the normal to the bc plane": 0.2, "along b": 0.45, "at 2° from c": 0.49}, "electron_mass_within_layers_mₑ": 0.29, "electron_density_of_states_mass_mₑ": 0.55, "effective_density_of_conduction_states_at_300_K_per_cm3": 1e+19, "conduction_bottom_at": "near k = (0.77, 0, −0.01)", "distance_to_the_next_conduction_band_eV": 1.86, "hole_mass_mₑ": 0.41, "hole_masses_by_direction_mₑ": {"at 18° from c": 0.27, "along b": 0.39, "at 18° from the normal to the bc plane": 0.91}, "hole_mass_within_layers_mₑ": 0.42, "hole_density_of_states_mass_mₑ": 0.7, "effective_density_of_valence_states_at_300_K_per_cm3": 1.5e+19, "valence_top_at": "near k = (0.53, 0, −0.36)", "distance_to_the_next_valence_band_eV": 1.12}, "measured": ["Measured on InS (orthorhombic, Pnnm): electron mass 0.4 m_e."], "ground_state": {"method": "r²SCAN+rVV10", "program": "dft", "energy_above_hull_meV_per_atom": 11, "magnetic_order": "none"}, "notes_on_the_results": {"notes": ["The remaining notes are on the crystal's structure and ground state.", "The crystal lies 11 meV per atom above another structure of this formula, a measured one (COD 1540925) in space group Pnnm."]}, "run_times": {"this_property": ["r²SCAN+rVV10 single point with band energies, 6 runs (4 atoms, 120 k-points): from 3 s (bands at 2 k-points) to 6 s (bands at 320 k-points) on 4 vCPUs (AMD EPYC), summing to 32 s.", "BoltzTraP2, band interpolation and Boltzmann transport (4 atoms, 2 bands, 652 irreducible k-points): 14 s on 4 vCPUs (AMD EPYC).", "Together these used 3.1 vCPU-minutes."]}}